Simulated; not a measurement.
{"formula": "BaSr3As3", "space_group": "P2_13", "property": "relaxed structure and formation energy", "method": {"name": "r²SCAN+rVV10", "program": "dft"}, "notes": ["A learned potential took the relaxation's first steps, and DFT finished it. No distortion of lower symmetry was looked for, except any that an order of spins or orbitals brings, so the crystal may be unstable against one.", "The hull is built from a list of measured and predicted phases of these elements, in the same method. Most of those were relaxed by a learned potential and then loosely by DFT, which in a few left the potential's cell as it was.", "The states at the Fermi level are averaged over about 0.1 eV.", "A label such as Sr1 counts that element's sites, in the structure's order.", "The formation energy is relative to bcc Ba, fcc Sr (ferromagnetic in r²SCAN+rVV10, unlike the real metal; the moments lower that metal by about 8 meV per Sr atom) and grey As.", "Our list of phases has no other structure of this formula, so none was compared."], "structure": {"cell": {"a": 9.545}, "sites": [["Ba", "4a", 0.3214, 0.3214, 0.3214], ["Sr", "4a", 0.0697, 0.0697, 0.0697], ["Sr", "4a", 0.5699, 0.5699, 0.5699], ["Sr", "4a", 0.8203, 0.8203, 0.8203], ["As", "12b", 0.0043, 0.7501, 0.1311]], "relaxed_in": "r²SCAN+rVV10", "before_relaxation": {"source": "a calculated one from the Alexandria database", "space_group": "P2_13", "cell": {"a": 9.654}, "sites": [["Ba", "4a", 0.3197, 0.3197, 0.3197], ["Sr", "4a", 0.0678, 0.0678, 0.0678], ["Sr", "4a", 0.5685, 0.5685, 0.5685], ["Sr", "4a", 0.8181, 0.8181, 0.8181], ["As", "12b", 0.0046, 0.7499, 0.1313]]}}, "values": {"formation_energy_eV_per_atom": -1.309, "energy_above_hull_meV_per_atom": 60, "cohesive_energy_eV_per_atom": 3.77, "band_gap_eV": 0.0, "states_at_fermi_level_per_eV_per_atom": 0.99, "unenhanced_sommerfeld_coefficient_mJ_per_K2_per_mol_of_atoms": 2.34, "density_g_per_cm3": 4.77, "volume_Å3_per_atom": 31.06, "magnetic_order": "none", "dimensions_of_bonding": 3, "is_polar": false, "nearest_neighbours_Å": {"Sr–As": 3.12, "Ba–As": 3.21}, "neighbours": {"Ba": "6 As (3 at 3.21 and 3 at 3.46 Å) [BaAs₆ octahedron, angles 82 to 108°]", "Sr1": "6 As (3 at 3.17 and 3 at 3.41 Å) [SrAs₆ octahedron, angles 82 to 107°]", "Sr2": "6 As (3 at 3.19 and 3 at 3.39 Å) [SrAs₆ octahedron, angles 80 to 107°]", "Sr3": "6 As (3 at 3.12 and 3 at 3.51 Å)", "As": "6 Sr at 3.12 to 3.51 Å and 2 Ba at 3.21 and 3.46 Å"}, "shortest_distances_of_other_pairs_Å": {"Ba–Sr": 3.68, "Sr–Sr": 3.69}, "lowest_mixture_of_other_formulas": [{"formula": "Ba2Sr3As4", "space_group": "P2_1/c", "share_of_atoms": 0.643, "formation_energy_eV_per_atom": -1.375, "structure_is_by_analogy": true}, {"formula": "Sr3As2", "space_group": "Pnma", "share_of_atoms": 0.357, "formation_energy_eV_per_atom": -1.357, "structure_is_by_analogy": true}], "energy_above_that_mixture_meV_per_atom": 60}, "notes_on_the_results": {"notes": ["Through its 6 As, Ba shares faces with 5 Sr, edges with 6 Sr, and corners with 6 Ba (Ba–As–Ba 129°) and 9 Sr. Through their 6 As, Sr1 and Sr2 each share faces with 1 Ba and 4 Sr, edges with 3 Ba and 3 Sr, and corners with 3 Ba and 12 Sr (Sr–As–Sr 133 to 159°). Through its 6 As, Sr3 shares faces with 3 Ba and 2 Sr, edges with 6 Sr, and corners with 3 Ba and 12 Sr (Sr–As–Sr 130 to 135°).", "No lower state came from starting with parallel or opposed spins.", "Its Fermi level lies about 0.5 eV below a gap of about 1.8 eV, with 4 holes between them for every 28 atoms."], "on_the_method": {"known_error": "On compounds with a large volume per atom in our tests, it missed measured formation enthalpies by 0.06 eV per atom and volumes by 1.7% on average. Its competing phases and elements may have used any of our builds. Put on one zero, their energies agreed within 0.13 meV per atom in nine of ten, but about one magnetic run in fifty ended in another state."}}, "run_times": {"relaxation_and_ground_state": ["The learned potential PET-MAD, first guess at the structure, which DFT may not use (28 atoms): 16 s on 4 vCPUs (AMD EPYC).", "r²SCAN+rVV10 single point, 13 runs: from 12 s to 3.9 min (both of those: 28 atoms, 54 k-points, spin-polarised, light settings) on 16 vCPUs, summing to 16 min.", "r²SCAN+rVV10 relaxation (28 atoms, 54 k-points, 5 steps): 34 s on 16 vCPUs (Intel Xeon).", "r²SCAN+rVV10 single point with band energies (28 atoms, 54 k-points, bands at 32 k-points): 47 s on 16 vCPUs (Intel Xeon).", "Together these used 4.8 vCPU-hours."]}}